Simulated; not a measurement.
{"formula": "CsRbNaSb", "space_group": "P-3m1", "property": "Mössbauer parameters", "of": {"nucleus": "121Sb"}, "method": {"name": "r²SCAN+rVV10", "program": "dft", "known_error": "In our tests its isomer shifts missed 16 measured ones by 0.5 mm/s on average, and its quadrupole couplings missed 83 measured ones of various elements, three of them Sb's, by 10% in the median."}, "notes": ["The parameters are for atoms at rest. Velocities are for the γ ray of 37.13 keV. The coupling is eQVzz, for the ground level's tabulated quadrupole moment Q of −543 mb (Stone, IAEA, INDC(NDS)-0833, 2021).", "The isomer shift is against InSb, from the density at the nucleus by a straight line that is fitted to the measured shifts of 16 sites. In our tests that line put InSb itself at +0.47 mm/s, and not at zero. How well it ranks similar crystals hasn't been tested.", "Spin–orbit coupling is left out, which can move the gradients at and beside Sb. In our tests it moved some heavy elements' by next to nothing, and Bi's in Bi₂Se₃ by over half.", "The remaining notes are on the crystal's structure and ground state.", "Without spin–orbit coupling, a narrow gap in r²SCAN+rVV10 of a compound of Sb, Te, Hg or Tl can be too wide as well as too narrow.", "With spin–orbit coupling a gap in r²SCAN+rVV10 is usually too narrow, so it needn't be nearer the real one than the gap without."], "values": {"sites": {"Sb": {"isomer_shift_mm_per_s": 0.95, "quadrupole_coupling_mm_per_s": 0.79, "Vzz_1e21_V_per_m2": -1.79, "asymmetry": 0, "Vzz_axis": "along c"}}}, "structure": {"cell": {"a": 5.722, "c": 11.974}, "sites": [["Cs", "2d", "1/3", "2/3", 0.0886], ["Rb", "2d", "1/3", "2/3", 0.4167], ["Na", "2c", 0, 0, 0.2646], ["Sb", "2d", "1/3", "2/3", 0.7398]], "relaxed_in": "r²SCAN+rVV10", "starting_structure": "a calculated one from the Open Quantum Materials Database"}, "ground_state": {"method": "r²SCAN+rVV10", "program": "dft", "energy_above_hull_meV_per_atom": 2, "magnetic_order": "none"}, "notes_on_the_results": {"notes": ["By Löwdin's projections, Sb's valence shell holds 1.70 s and 4.42 p electrons, of which the p orbital along the axis of Vzz holds 1.49 electrons, and the two across it 1.47 each on average. These counts move charge from anions to cations, so they compare only between sites with like neighbours, and to about 0.03 electron. In our tests an imbalance of under 0.2 electron followed the gradient poorly. In a few test crystals an s electron was worth about −19 mm/s of shift, and a p electron +1."]}, "run_times": {"this_property": ["r²SCAN+rVV10 single point with electric field gradients (8 atoms, 196 k-points): 35 s on 4 vCPUs (Intel Xeon).", "r²SCAN+rVV10 single point (8 atoms, 196 k-points): 30 s on 4 vCPUs (Intel Xeon).", "Together these used 4.3 vCPU-minutes."]}}